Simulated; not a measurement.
{"formula": "Ag2BeSiSe4", "space_group": "I-4", "property": "point defect", "of": {"defect": "Ag vacancy", "site": ["Ag", "2c", 0, 0.5, 0.25]}, "method": {"name": "DD-RSH-CAM supercell at one k-point, with the atoms held where r²SCAN left them after a search in PBEsol, and corrected for its size", "program": "VASP 6.6.1, with our DFT code for the band gap and the permittivities, and pydefect 0.10.1 for the correction", "known_error": "This sort of defect wasn't checked systematically, but donors' levels deeper than 0.1 eV were 0.4 eV from measured ones on average, and anion vacancies' 0.2 eV."}, "notes": ["A shallow level's depth isn't the hybrid's own, since the model takes its mass and permittivity from the study in r²SCAN.", "The remaining notes are on the crystal's structure and ground state.", "r²SCAN puts Cu's and Ag's filled d levels too high, so such a compound's gap is typically 0.6 to 1.1 eV too narrow, and can close."], "caution": "Some of these results are doubtful; see the notes after them.", "structure": {"cell": {"a": 5.907, "c": 10.243}, "sites": [["Ag", "2a", 0, 0, 0], ["Ag", "2c", 0, 0.5, 0.25], ["Be", "2b", 0, 0, 0.5], ["Si", "2d", 0, 0.5, 0.75], ["Se", "8g", 0.1946, 0.2484, 0.6219]], "relaxed_in": "r²SCAN", "starting_structure": "a calculated one from the Alexandria database"}, "values": {"host_band_gap_eV": 2.9, "stable_charges": [0, -1], "transition_levels": [{"charges": "0/-1", "above_valence_band_eV": 0.09, "below_conduction_band_eV": 2.81, "kind": "shallow acceptor"}]}, "ground_state": {"method": "r²SCAN", "program": "our DFT code", "energy_above_hull_meV_per_atom": 17, "magnetic_order": "none"}, "notes_on_the_results": {"notes": ["Charges from +1 to −1 were calculated, in a supercell of 48 atoms whose images lie 10.7 Å apart. There, at one mean-value k-point, away from Γ, VASP relaxed seven defect structures with PBEsol, and then, with r²SCAN, the best at each charge that the defect held. A relaxation stops, often at its first step in the second functional, once it is predicted to gain under 4 meV more in the first or 8 meV in the second, and that gain is counted. One that runs out of steps may have up to 50 meV left. The size correction (after Kumagai and Oba) uses a static permittivity of 8.9 to 9.6 by axis. Of two sites it is on the one that is lowest at a charge of −1, by 0.05 eV in PBEsol. Its other charges were started only there, and on another site its levels may differ.", "VASP then ran DD-RSH-CAM on two of the defect's structures and on the perfect cell, with the atoms held. Those are the states that were stable in r²SCAN or might become so, and the hybrid hasn't tested any other charge. The valence-band top is the perfect cell's highest level, moved by r²SCAN's step from its k-point to the true top, and the gap of 2.9 eV is DD-RSH-CAM's by our DFT code. DD-RSH-CAM's share of exact exchange falls from 100% at short range to 14% at long range, which is the inverse of the crystal's electronic permittivity, and is half way between at 0.4 Å.", "As the Fermi level rises through the gap, the defect's charge goes from 0 to −1. (0/−1) is shallow: no deeper state of its hole was found, and a hydrogen-like model with a calculated band mass of 0.58 free-electron masses binds it by roughly 0.09 eV. No positive state was found to be stable in the gap.", "Counting from the valence-band top, the study from r²SCAN's energies, in HSE06's gap of 2.4 eV, has (0/−1) shallow, about 0.09 eV from the valence-band top by a hydrogen-like model.", "At a charge of −1, its 4 nearest Se (at first 2.67 Å away) move about 0.15 Å inwards.", "In DD-RSH-CAM some of the charge is in a band at a charge of 0, so that state is left out.", "These further numbers aren't settled. A state at a charge of 0 isn't counted, since some of the charge is in a band. If it is counted, then by DD-RSH-CAM's own states, at 0 and −1, (0/−1) lies 0.36 eV above the valence-band top. The energy of so spread a hole depends on the cell. At its one k-point, the perfect crystal's highest filled level lies 0.07 eV below the valence-band top, and the hole gains up to 0.26 eV by exchange with itself."]}, "run_times": {"this_property": ["Our DFT code, r²SCAN DFPT permittivity and Born charges with their ground state (8 atoms, 5×5×5 k-mesh, further k-points of its own for the field's response): 2.0 min on 4 vCPUs (Intel Xeon 6975P-C).", "Our DFT code, RPA@r²SCAN dielectric matrix at one q-point with its ground state (8 atoms, 4 k-points, 745 empty bands, 150 eV screening cutoff): 13 s on 16 vCPUs (AMD EPYC).", "Our DFT code, DD-RSH-CAM single point (8 atoms, 4×4×4 k-mesh): 43 s on 16 vCPUs (AMD EPYC).", "Our DFT code, DD-RSH-CAM's screened stand-in single point with band energies (8 atoms, 4×4×4 k-mesh, bands at 2 k-points): 49 s on 16 vCPUs (AMD EPYC).", "Our DFT code, r²SCAN single point (8 atoms, 4×4×4 k-mesh): 11 s on 4 vCPUs (AMD EPYC).", "Our DFT code, HSE06 single point with band energies (8 atoms, 4×4×4 k-mesh, bands at 2 k-points): 35 s on 16 vCPUs (AMD EPYC).", "Our DFT code, r²SCAN single point with band energies (8 atoms, 5×5×5 k-mesh, bands at 4 k-points): 9 s on 4 vCPUs (AMD EPYC).", "Our DFT code, r²SCAN DFPT Γ-point phonons, permittivity and Born charges with their ground state (8 atoms, 5×5×5 k-mesh, further k-points of its own for the field's response): 58 s on 16 vCPUs (AMD EPYC).", "pydefect, finite-size charge corrections, 9 runs: 2 s each on 4 vCPUs (AMD EPYC), summing to 18 s.", "Its runs, timed or not, include those on the perfect crystal, and the semilocal search for the defect's structures."]}}